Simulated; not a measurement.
{"formula": "K2TiO3", "space_group": "Cmcm", "property": "point defect", "of": {"defect": "C on O's site", "site": ["O", "8e", 0.3737, 0, 0]}, "method": {"name": "r²SCAN supercell at one k-point, searched from several starting structures in PBEsol, corrected for its size, and set against HSE06's band edges", "program": "VASP 6.6.1, with our DFT code for the band edges and the permittivity, and pydefect 0.10.1 for the correction", "known_error": "Twenty-four acceptors' levels were 0.26 eV from measured ones on average, and mostly too deep; formation energies were 0.5 eV off for Schottky and Frenkel pairs, nearly all in halides, and a like calculation of neutral oxygen vacancies was 0.8 eV off."}, "notes": ["Only the nearest neighbours are listed, so longer bonds may be left out.", "The remaining notes are on the crystal's structure and ground state.", "In a wide-gap oxide of Ti, V, Nb, Ta, Mo or W, the gap in r²SCAN is typically 0 to 15% below the measured edge of absorption, by our tests."], "caution": "Some of these results are doubtful; see the notes after them.", "values": {"stable_charges": null, "transition_levels": null, "formation_energy_with_fermi_level_at_valence_band_top_eV": null, "formation_energy_with_fermi_level_in_mid_gap_eV": null}, "structure": {"cell": {"a": 10.029, "b": 6.955, "c": 5.446}, "sites": [["K", "8g", 0.1624, 0.1482, 0.25], ["Ti", "4c", 0, 0.5852, 0.25], ["O", "4c", 0, 0.8379, 0.25], ["O", "8e", 0.3737, 0, 0]], "relaxed_in": "r²SCAN", "starting_structure": "a calculated one from the Materials Project"}, "ground_state": {"method": "r²SCAN", "program": "our DFT code", "energy_above_hull_meV_per_atom": 0, "magnetic_order": "none"}, "notes_on_the_results": {"notes": ["Charges from +4 to −2 were calculated, in a supercell of 72 atoms whose images lie 10.0 Å apart. There, at one mean-value k-point, away from Γ, VASP relaxed 25 defect structures with PBEsol, and then, with r²SCAN, the best at each charge that the defect held. A relaxation stops, often at its first step in the second functional, once it is predicted to gain under 4 meV more in the first or 8 meV in the second, and that gain is counted. One that runs out of steps may have up to 50 meV left. The size correction (after Kumagai and Oba) uses a static permittivity of 7 to 24 by axis. Of two sites it is on the one that is lowest at a charge of −2, by 0.28 eV in PBEsol. Its other charges were started only there, and on another site its levels may differ.", "The band edges are HSE06's, by our DFT code, 5.2 eV apart. Aligned by the mean electrostatic potential, HSE06's valence-band top lies 0.69 eV below r²SCAN's, and its conduction-band bottom 0.54 eV above r²SCAN's, whose gap is 3.96 eV with the supercell's settings. Unless it is said below, a deep level stays put while those edges move, so its depth changes by that edge's shift.", "The defect's levels aren't settled, since at a charge of +4 a run didn't finish or didn't settle.", "The study goes on without counting those runs of the defect, so none of the numbers below is settled. That leaves no calculated state at a charge of +4, though one there may be stable. It may lie far lower, so any formation energy below may be far too high, and any charge beyond those that were calculated is a guess. As the Fermi level rises through the gap, the defect's charge goes from +3 to +2, then +1, then −1, then −2. (+3/+2) lies 0.70 eV above the valence-band top and 4.49 eV below the conduction-band bottom. (+2/+1) lies 1.80 eV above the valence-band top and 3.39 eV below the conduction-band bottom. (+1/−1) lies 3.18 eV above the valence-band top and 2.01 eV below the conduction-band bottom. It takes more than one electron at once (negative U), and there the charge 0 lies 0.11 eV higher. (−1/−2) lies 4.16 eV above the valence-band top and 1.03 eV below the conduction-band bottom.", "At a charge of −2, it has 2 Ti at 1.92 Å and 2 K at 2.77 Å, where O had 2 Ti at 1.95 Å and 2 K at 2.72 Å. At a charge of −1, with one unpaired electron and 54% of the atoms' spin on one C, it has 2 Ti at 2.03 Å and 4 K at 2.76 to 2.83 Å, where O had 2 Ti at 1.95 Å and 4 K at 2.72 to 2.82 Å. At a charge of +1, with one unpaired electron and 71% of the atoms' spin on one C and one O, it has 1 O at 1.37 Å, 2 Ti at 2.09 Å and 2 K at 2.85 to 2.91 Å, where O had 2 Ti at 1.95 Å and 2 K at 2.72 Å, and lies 0.4 Å off the site, and one O atom has moved 1.1 Å towards the defect's site. At a charge of +2, it has 1 O at 1.28 Å, 1 Ti at 2.14 Å and 2 K at 2.89 Å, where O had 2 Ti at 1.95 Å and 2 K at 2.72 Å (of which 1 Ti is now 2.26 Å away), and lies 0.5 Å off the site, and one O atom has moved 1.2 Å towards the defect's site. At a charge of +3, with one unpaired electron and 65% of the atoms' spin on one C and one Ti, it has 1 O at 1.23 Å and 1 K at 2.86 Å, where O had 2 Ti at 1.95 Å and 2 K at 2.72 Å (of which 1 K is now 2.94 Å away and 2 Ti are now 2.23 to 2.39 Å away), and lies 0.6 Å off the site, and one O atom has moved 1.3 Å towards the defect's site.", "Formation energy, not settled: 3.67 eV with the Fermi level in mid-gap (−1.43 eV at the valence-band top and 1.22 eV at the conduction-band bottom), under the conditions of growth that favour the defect most, with chemical potentials, counted from the elements at 0 K, of −0.06 eV for C and −4.68 eV for O, in equilibrium with elemental K, solid KC₈ from the Materials Project and solid TiC from the Materials Project. Where the energy is below zero, the defect would form until it had moved the Fermi level.", "At a charge of −1 the defect can capture a hole from the valence-band top, which frees 3.08 eV. Its luminescence isn't settled, since its levels aren't, so these numbers are only for information. The atoms then move, by 7.4 amu^½ Å in mass-weighted distance, and give 1.57 eV to phonons, so the emission peaks at 1.51 eV. Of that relaxation, 0.44 eV is the correction for the cell's size, mostly for the ions' polarisation beyond it. The motion and its forces are only those within the cell. By the forces that set off that motion, the phonons' mean energy is 41 meV, and so the Huang–Rhys factor is 38. That makes the band 0.60 eV wide at half its height in the cold, and 0.74 eV at 300 K. The two states' parabolas cross 0.36 eV up, which is the classical barrier to capture without light. Any error in HSE06's gap passes into these energies. This capture is at the level (0/−1), 3.08 eV above the valence-band top and 2.11 eV below the conduction-band bottom. That isn't among the levels above, since the state at a charge of 0 misses being stable by 0.11 eV where it comes nearest. In that state, it has 1 O at 1.46 Å, 2 Ti at 1.97 to 2.01 Å and 1 K at 2.80 Å, where O had 2 Ti at 1.95 Å and 2 K at 2.72 Å (of which 1 K is now 2.95 Å away), and lies 0.4 Å off the site, and one O atom has moved 1.0 Å towards the defect's site.", "At a charge of +4 at least one starting structure didn't settle, or rearranged the whole cell, and is left out."]}, "run_times": {"this_property": ["Our DFT code, r²SCAN single point (12 atoms, 75 k-points): 8 s on 4 vCPUs (AMD EPYC).", "Our DFT code, HSE06 single point with band energies (12 atoms, 36 k-points, bands at 2 k-points): 36 s on 16 vCPUs (AMD EPYC).", "Our DFT code, r²SCAN single point with band energies (12 atoms, 90 k-points, bands at 4 k-points): 8 s on 4 vCPUs (AMD EPYC).", "Our DFT code, r²SCAN DFPT Γ-point phonons, permittivity and Born charges with their ground state (12 atoms, 75 k-points, further k-points of its own for the field's response): 27 s on 16 vCPUs (AMD EPYC).", "pydefect, finite-size charge corrections, 24 runs: 2 to 3 s each on 4 vCPUs, summing to 53 s.", "Its runs, timed or not, include those on the perfect crystal, and any on an element, but not those behind its hull of competing phases."]}}